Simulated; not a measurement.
{"formula": "BiInSe3", "space_group": "R3m", "property": "relaxed structure and formation energy", "method": {"name": "r²SCAN+rVV10", "program": "dft", "known_error": "On layered crystals in our tests, it missed measured formation enthalpies by 0.08 eV per atom and volumes by 1.9% on average. Its competing phases and elements may have used one too. Put on one zero, their energies agreed within 0.13 meV per atom in nine of ten, but about one magnetic run in fifty ended in another state."}, "notes": ["A learned potential took the relaxation's first steps, and DFT finished it. No distortion of lower symmetry was looked for, except any that an order of spins or orbitals brings, so the crystal may be unstable against one.", "The values with spin–orbit coupling rest on a further run, with no atom moved. All the others leave it out. In our tests on four compounds of Pb, formation energies lay 0.12 eV per atom below measured enthalpies on average without the coupling, and 0.03 below with it.", "The hull is built from a list of measured and predicted phases of these elements, in the same method. Most of those were relaxed by a learned potential and then loosely by DFT, which in a few left the potential's cell as it was.", "Without spin–orbit coupling, which lowers free atoms of Tl, Pb, Bi and Po, the cohesive energy is too high.", "A label such as Se1 counts that element's sites, in the structure's order.", "The formation energy is relative to rhombohedral Bi, fcc In and trigonal Se.", "The relaxed crystal is itself among the listed phases, one from the Materials Project.", "Its two gaps alone don't show whether spin–orbit coupling has inverted the bands.", "Without spin–orbit coupling, the gap in r²SCAN+rVV10 of a compound of Pb, Bi or Po can be far wider than the real one, as it is in PbTe and Bi₂Te₃.", "With spin–orbit coupling a gap in r²SCAN+rVV10 is usually too narrow, unless the bands are inverted, so it needn't be nearer the real one than the gap without."], "structure": {"cell": {"a": 4.046, "c": 28.743}, "sites": [["Bi", "3a", 0, 0, 0], ["In", "3a", 0, 0, 0.2021], ["Se", "3a", 0, 0, 0.3886], ["Se", "3a", 0, 0, 0.5968], ["Se", "3a", 0, 0, 0.8232]], "relaxed_in": "r²SCAN+rVV10", "before_relaxation": {"source": "a calculated one from the Materials Project", "space_group": "R3m", "cell": {"a": 4.121, "c": 29.932}, "sites": [["Bi", "3a", 0, 0, 0], ["In", "3a", 0, 0, 0.206], ["Se", "3a", 0, 0, 0.3865], ["Se", "3a", 0, 0, 0.6], ["Se", "3a", 0, 0, 0.8291]]}}, "values": {"formation_energy_eV_per_atom": -0.552, "energy_above_hull_meV_per_atom": 4, "cohesive_energy_eV_per_atom": 3.21, "band_gap_eV": 1.03, "gap_is_direct": false, "least_direct_gap_eV": 1.08, "density_g_per_cm3": 6.85, "volume_Å3_per_atom": 27.17, "magnetic_order": "none", "formation_energy_with_spin_orbit_eV_per_atom": -0.501, "band_gap_with_spin_orbit_eV": 0.52, "least_direct_gap_with_spin_orbit_eV": 0.59, "dimensions_of_bonding": 2, "is_polar": true, "nearest_neighbours_Å": {"In–Se": 2.68, "Bi–Se": 2.82}, "neighbours": {"Bi": "6 Se (3 at 2.82 and 3 at 3.08 Å) [BiSe₆ octahedron, angles 82 to 93°]", "In": "6 Se (3 at 2.68 and 3 at 2.93 Å) [InSe₆ octahedron, angles 87 to 98°]", "Se1": "3 Bi at 2.82 Å", "Se2": "3 In at 2.93 Å and 3 Bi at 3.08 Å", "Se3": "3 In at 2.68 Å"}, "lowest_mixture_of_other_formulas": [{"formula": "Bi2Se3", "space_group": "R-3m", "share_of_atoms": 0.5, "formation_energy_eV_per_atom": -0.439, "structure_is_from": "the Materials Project"}, {"formula": "In2Se3", "space_group": "I4_1/amd", "share_of_atoms": 0.5, "formation_energy_eV_per_atom": -0.674, "structure_is_by_analogy": true}], "energy_above_that_mixture_meV_per_atom": 4}, "measured": ["Measured on InBiSe3 (alloy, R-3m): band gap 0.85 eV (film, optical)."], "notes_on_the_results": {"notes": ["Through its 6 Se, Bi shares edges with 6 Bi and 3 In, and corners with 3 In. Through its 6 Se, In shares edges with 3 Bi and 6 In, and corners with 3 Bi.", "The strongest bonds, judged by their lengths, form layers, and the shortest contact between those is Se–Se at 3.73 Å.", "Another structure of this formula, one built by analogy in space group P2_1/m, lies 1 meV per atom below the crystal, which counts as a tie, and its volume is about 3% larger.", "No moments survive from a start with parallel spins.", "The band gap is indirect, from a point near k = (0, 0.06, 1.44) to the zone-boundary point k = (0, 0, 1.5). At their nearest, the two edges' k-points lie 0.10 Å⁻¹ apart. The least direct gap lies at the zone-boundary point k = (0, 0, 1.5). Here k is in the reciprocal axes of the conventional cell."]}, "run_times": {"relaxation_and_ground_state": ["r²SCAN+rVV10 single point, 2 runs (5 atoms): 3 s (64 k-points) and 7 s (100 k-points, spin-polarised) on 4 vCPUs (AMD EPYC).", "r²SCAN+rVV10 relaxation (5 atoms, 100 k-points, 7 steps): 9 s on 4 vCPUs (AMD EPYC).", "r²SCAN+rVV10 relaxation (5 atoms, 392 k-points, 4 steps): 9 s on 16 vCPUs (AMD EPYC).", "r²SCAN+rVV10 single point with band energies, 2 runs (5 atoms, 100 k-points): 5 s (bands at 33 k-points) and 6 s (bands at 59 k-points) on 4 vCPUs (AMD EPYC).", "r²SCAN+rVV10+SOC single point with band energies (5 atoms, 64 k-points, bands at 11 k-points): 8 s on 4 vCPUs (AMD EPYC).", "r²SCAN+rVV10+SOC single point with band energies (5 atoms, 64 k-points, with a search for the band edges over many further k-points): 9 s on 16 vCPUs (AMD EPYC).", "Together these used 7.3 vCPU-minutes."]}}